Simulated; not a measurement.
{"property": "segregation of a dopant, solute or vacancy to a planar fault", "host": "Ag", "host_structure": "fcc", "fault": "coherent twin boundary on (1 1 1)", "guest": "Mo on a site of Ag", "series": ["Guests on sites of Ag at the coherent twin boundary on (1 1 1) in fcc Ag"], "definition": "A segregation energy is that of the cell with the guest at a site, less that with it at the reference, 7.1 Å from the fault's middle. A negative one means that the fault binds the guest.", "method": "r²SCAN, with plane waves and PAW, in a fixed periodic cell of 168 sites, in which the faults lie 17 Å apart and the guest 10.1 Å from its images. The learned potential PET-MAD, which knows no charge, relaxed 12 starts, with the guest or its neighbours pushed off each site. r²SCAN relaxed every atom, from each ideal site, keeping each start's symmetry. The plane waves faded out smoothly about a cutoff of 450 eV, with Gaussian smearing of 0.2 eV, and energies are taken to zero width. It was relaxed on 4×4×1 k-points, and its energy is on 6×6×2. The DFT code's search for lower electronic states ran on each final structure, on the coarser mesh, and included magnetic ones. PBEsol and RPBE repeated the main sites as single points on r²SCAN's structures, at 330 and 330 eV. The structures were scaled by 0.988 for PBEsol and 1.026 for RPBE, which brings the pure host to that functional's own volume. There is no spin–orbit coupling, and no vibration or temperature. Neighbours are listed out to 3.54 Å, or to 1.22 times the nearest one's distance if that is more.", "known_errors": "No segregation energy has been checked directly. The changes that they imply in an intrinsic fault's energy missed their check against four measured alloys of Cu and Ag, with 5 to 10% of solute: all fell, as measured, but the median error was 75% (8 mJ/m²), and the three of Cu fell too far. Wider or longer cells, or denser k-meshes, moved the energies of ten substitutional solutes in nonmagnetic elemental metals by 0.005 eV (5%) on average, and at most by 0.02. Larger cells weren't tried in compounds. A search with three times the starts and no symmetry changed one of 13 cases drawn at random, none of them an interstitial, by over 0.01 eV. That was Ni in TiN, by 0.06, which can leave its site in several directions. A metal's expansion is an estimate, corrected by the finer mesh's stress and a guessed stiffness, and can differ by 0.05 Å from its relaxed structure's.", "doubts": ["Some of these results are doubtful; see the notes after them."], "segregation_energy_on_the_site_nearest_the_fault's_middle_eV": {"r2SCAN": 0.016, "PBEsol": 0.053, "RPBE": 0.017}, "agreement": "The methods agree on the sign. They span 0.037, or 129% of their mean size.", "lowest_site_near_the_fault": {"height_ang": -2.37, "segregation_energy_eV": {"r2SCAN": 0.005, "PBEsol": 0.018, "RPBE": 0.006}}, "sites": [{"height_ang": 0.0, "segregation_energy_eV": {"r2SCAN": 0.016, "PBEsol": 0.053, "RPBE": 0.017}, "r2SCAN": {"without_the_guest": {"stacking": "hexagonal", "neighbours_ang": "12 Ag at 2.905", "bader_charge_e": 0.0}, "neighbours_ang": "6 Ag at 2.910, 6 Ag at 2.921", "move_off_the_site_ang": 0.0, "bader_charge_e": 0.64, "moment_muB": 2.96, "segregation_on_the_coarser_mesh_eV": 0.011}}, {"height_ang": -2.37, "segregation_energy_eV": {"r2SCAN": 0.005, "PBEsol": 0.018, "RPBE": 0.006}, "r2SCAN": {"without_the_guest": {"stacking": "cubic", "neighbours_ang": "12 Ag at 2.904", "bader_charge_e": 0.0}, "neighbours_ang": "6 Ag at 2.909, 3 Ag at 2.914, 3 Ag at 2.919", "move_off_the_site_ang": 0.0, "bader_charge_e": 0.64, "moment_muB": 2.93, "segregation_on_the_coarser_mesh_eV": 0.004}}, {"height_ang": -4.75, "segregation_energy_eV": {"r2SCAN": 0.0}, "r2SCAN": {"without_the_guest": {"stacking": "cubic", "neighbours_ang": "12 Ag at 2.903", "bader_charge_e": 0.0}, "neighbours_ang": "6 Ag at 2.909, 6 Ag at 2.915", "move_off_the_site_ang": 0.0, "bader_charge_e": 0.64, "moment_muB": 2.92, "segregation_on_the_coarser_mesh_eV": 0.001}}, {"height_ang": -7.12, "role": "the reference", "stands_at_eV": 0.0, "r2SCAN": {"without_the_guest": {"stacking": "cubic", "neighbours_ang": "12 Ag at 2.903", "bader_charge_e": 0.0}, "neighbours_ang": "6 Ag at 2.909, 6 Ag at 2.915", "move_off_the_site_ang": 0.0, "bader_charge_e": 0.64, "moment_muB": 2.92}}], "change_in_the_fault's_energy_for_each_percent_of_those_sites_mJ_per_m2": {"about": "It's an estimate for dilute guests spread at random, with no segregation. One part sums the energies on the 3 atomic planes of Ag nearest the fault, and is uncertain by about 0.3, from the reference alone. The other is from the clean fault's energies in the DFT code under biaxial strains of ±2%, as each per cent changes the lattice by +0.03%, taken as alike along all axes.", "r2SCAN": 0.6, "its_parts": {"from_the_sites": 0.6, "from_the_lattice": 0.0}}, "relaxation_volume_at_the_reference_from_the_cell's_pressure_r2SCAN_ang3": 1.6, "clean_fault_r2SCAN": {"energy_mJ_per_m2": 9.2, "expansion_along_the_normal_ang": 0.01, "volume_for_each_site_ang3": 17.31}, "perfect_crystal_r2SCAN": {"space_group": "Fm-3m (225)", "unstrained_cell_to_which_the_indices_refer": {"a_ang": 4.105, "b_ang": 4.105, "c_ang": 4.105, "alpha": 90.0, "beta": 90.0, "gamma": 90.0}, "bulk_modulus_at_fixed_shape_and_sites_GPa": 103}, "structures_r2SCAN": {"about": "The atoms are those nearest the guest, in Å from it, with z along the fault's normal.", "cell_ang": [[8.708, -5.028, 0.0], [0.0, 10.055, 0.0], [0.0, 0.0, 33.204]], "at_a_height_of_0.0_ang": ["Mo 0.000 0.000 0.000", "Ag 1.462 2.516 0.000", "Ag 2.910 0.008 0.000", "Ag -1.448 -2.524 0.000", "Ag 1.448 -2.524 0.000", "Ag -2.910 0.008 0.000", "Ag -1.462 2.516 0.000", "Ag 1.456 0.841 -2.388", "Ag 1.456 0.841 2.388", "Ag 0.000 -1.681 -2.388", "Ag 0.000 -1.681 2.388", "Ag -1.456 0.841 -2.388", "Ag -1.456 0.841 2.388", "Ag -2.897 -1.672 -2.374", "Ag -2.897 -1.672 2.374", "Ag 2.897 -1.672 -2.374", "Ag 2.897 -1.672 2.374", "Ag 0.000 3.345 -2.374", "Ag 0.000 3.345 2.374", "Ag -4.345 -2.509 0.000", "Ag 0.000 5.017 0.000", "Ag 4.345 -2.509 0.000", "Ag 1.450 -4.197 -2.379", "Ag 1.450 -4.197 2.379", "Ag -2.910 3.354 -2.379", "Ag -2.910 3.354 2.379", "Ag -1.452 -0.838 -4.755", "Ag -1.452 -0.838 4.755", "Ag 1.452 -0.838 -4.755", "Ag 1.452 -0.838 4.755"], "at_the_reference": ["Mo 0.000 0.000 0.000", "Ag 1.454 2.519 0.000", "Ag 2.909 0.000 0.000", "Ag -1.454 -2.519 0.000", "Ag 1.454 -2.519 0.000", "Ag -2.909 0.000 0.000", "Ag -1.454 2.519 0.000", "Ag 1.457 0.841 -2.380", "Ag -1.457 -0.841 2.381", "Ag 1.457 -0.841 2.381", "Ag 0.000 -1.682 -2.380", "Ag 0.000 1.682 2.381", "Ag -1.457 0.841 -2.380", "Ag -2.901 -1.675 -2.373", "Ag 2.901 -1.675 -2.373", "Ag 0.000 3.350 -2.373", "Ag 2.901 1.675 2.374", "Ag 0.000 -3.350 2.374", "Ag -2.901 1.675 2.374", "Ag -4.354 -2.514 0.000", "Ag 0.000 5.028 0.000", "Ag 4.354 -2.514 0.000", "Ag 2.907 -3.354 2.375", "Ag 1.451 -4.195 -2.374", "Ag -1.451 4.195 2.375", "Ag -2.907 3.354 -2.374", "Ag -1.452 -0.838 -4.748", "Ag 1.452 -0.838 -4.748", "Ag 0.000 1.676 -4.748", "Ag 1.452 0.838 4.748"]}, "notes_on_the_results": {"doubts": ["In PBEsol the largest moments at the main sites are 1.68, 1.84 and 1.74 μB, unlike r²SCAN's, so its energies are of another magnetic state."]}, "run_times": ["r²SCAN relaxation of the perfect crystal, in the DFT code (1 atoms): 11 s on 8 vCPUs (AMD EPYC).", "r²SCAN relaxation of a fault, with single points of it and of the perfect crystal, in the DFT code (14 atoms): 282 s on 16 vCPUs (AMD EPYC).", "a search of a guest's sites and forms on the learned potential PET-MAD (168 atoms): 60 s on 16 vCPUs (AMD EPYC).", "r²SCAN runs of the wide cell without a guest, in the DFT code, 2 runs (168 atoms): 123 to 309 s each on 16 vCPUs (AMD EPYC, AMD EPYC 9755).", "r²SCAN relaxation and single point of a guest at one site, in the DFT code, 4 runs (168 atoms): 4,171 to 5,264 s each on 16 vCPUs (Intel Xeon, Intel Xeon 6975P-C).", "PBEsol search for the perfect crystal's volume, in the DFT code (1 atoms): 5 s on 8 vCPUs (AMD EPYC).", "PBEsol single points on r²SCAN's structures, in the DFT code, 3 runs (168 atoms): 720 to 1,980 s each on 16 vCPUs (AMD EPYC, Intel Xeon).", "RPBE search for the perfect crystal's volume, in the DFT code (1 atoms): 6 s on 8 vCPUs (AMD EPYC).", "RPBE single points on r²SCAN's structures, in the DFT code, 3 runs (168 atoms): 622 to 1,011 s each on 16 vCPUs (AMD EPYC, Intel Xeon)."]}